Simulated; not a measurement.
{"material": "BiBrTe on MoTeSe", "family": "stacked monolayers of unlike semiconductors", "design": {"first": "MoTeSe", "second": "BiBrTe"}, "what": "The band offsets of one monolayer on another. The barrier for an electron is the second sheet's conduction edge less the first's, and for a hole the first's valence edge less the second's. Where a sheet's two faces are of different elements, the one named last faces the other sheet. A polar sheet's free structure may be given either way up. No sheet's stability was tested. Structures are Cartesian, in Å.", "method": "The programs are VASP 6.6.1 (our patched build r9) and our DFT code, both without spin polarisation. Each free sheet is relaxed in r²SCAN+rVV10 in VASP, within its structure type, after a rough relaxation in PBEsol. Its band edges against the vacuum are from HSE06 in VASP, plus a shift by spin–orbit coupling. Its r²SCAN edges, which are given for comparison, are also VASP's, without the coupling. For MoTeSe, the spin–orbit shift is from r²SCAN in VASP. The rise in the vacuum level across MoTeSe is from HSE06 in VASP, without the coupling. For BiBrTe, the spin–orbit shift is the difference between HSE06's bands with and without the coupling, in our DFT code. That sheet's bands are then interpolated onto a finer k-mesh, with the help of r²SCAN's bands with the coupling, also from our DFT code. The rise in the vacuum level across BiBrTe is from HSE06 in VASP, plus what the coupling adds to it in our DFT code's HSE06. A slightly strained common cell gives the spacing, the binding and the dipole that joining makes, which is added to the offsets. The stack is relaxed in r²SCAN+rVV10 in VASP, with no dipole correction, and then in our DFT code, with a dipole correction, to forces of 0.03 eV/Å. Its binding and dipole are from single points in r²SCAN+rVV10 in our DFT code, with a dipole correction and without spin–orbit coupling. The common cell stands for a twisted or incommensurate stack, on which the spacing and binding depend. The sheets' mixing of states and screening of each other are left out, as are excitons, and an alloy is one ordered cell. The check against measurements used only VASP, with spin–orbit shifts from r²SCAN, so the steps in our DFT code are untested against measurement.", "check_against_measurements": {"summary": "No barrier for electrons was scored against a measurement in this family. Five between dichalcogenides of Mo, W or Pt were missed by 0.07 eV on average (Baranowski 2017, Li 2021, Catanzaro 2023, Zhao 2024, Zhang 2025). The one that was found for another sheet, from MoS₂ into BN, is converted from two measurements for holes that disagree (Xing 2020, Huberich 2026), and the calculation is 1.3 eV under their mean. The barrier for holes failed its check, mostly through doubtful measurements that it missed by up to 2.8 eV, as from WSe₂ into SnS₂ (Zribi 2019). It was 0.4 to 0.5 eV too small into BN from three dichalcogenides (Ulstrup 2019, Sushko 2020, Magorrian 2022), and 0.4 too large from MoSe₂ into PbI₂ (Xiao 2020). From WS₂ into GaS it is 0.97 eV, against 0.58 for stoichiometric GaS and 0.92 for a sulphur-poor film (Lu 2021). The least change below is a guess from those misses. No binding energy was checked.", "properties": {"barrier for electrons": {"bar": "unchecked", "least_change_taken_as_resolved": "0.6 eV"}}, "failed": {"barrier for holes": "an error in a change of 1.12 eV, against a bar of 0.35 and 1.07 for predicting no change, mostly through three doubtful measurements among nine"}}, "caution": "Some of these results are doubtful; see the notes after them.", "first": {"name": "MoTeSe", "formula": "MoTeSe", "structure_type": "trigonal prisms, like MoS₂", "edges_against_the_facing_vacuum_eV": {"r2SCAN": {"valence": -5.721, "conduction": -4.343}, "HSE06": {"valence": -5.924, "conduction": -4.208}, "HSE06_with_spin_orbit_shift": {"valence": -5.808, "conduction": -4.215}}, "edges_in_this_cell's_zone": ["K", "K"], "gap_eV": 1.592, "least_direct_gap_eV": 1.592, "vacuum_rise_from_far_to_facing_side_eV": 0.82, "before_relaxing": {"symbols": ["Se", "Mo", "Te"], "cell": [[3.3536, 0.0, 0.0], [-1.6768, 2.904303, 0.0], [0.0, 0.0, 17.613473]], "positions": [[-0.0, 1.936202, 7.0], [0.0, 0.0, 8.674731], [-0.0, 1.936202, 10.613473]]}, "relaxed": {"symbols": ["Se", "Mo", "Te"], "cell": [[3.423682, 0.0, 0.0], [-1.711841, 2.964995, 0.0], [0.0, 0.0, 17.458476]], "positions": [[-0.0, 1.976664, 7.0], [-0.0, 0.0, 8.606471], [-0.0, 1.976664, 10.458476]]}}, "second": {"name": "BiBrTe", "formula": "BiTeBr", "structure_type": "octahedra, like CdI₂", "edges_against_the_facing_vacuum_eV": {"r2SCAN": {"valence": -5.971, "conduction": -3.974}, "HSE06": {"valence": -6.179, "conduction": -3.907}, "HSE06_with_spin_orbit_shift": {"valence": -5.849, "conduction": -4.624}}, "edges_in_this_cell's_zone": ["0.24 Å⁻¹ from Γ", "Γ"], "gap_eV": 1.226, "least_direct_gap_eV": 1.325, "vacuum_rise_from_far_to_facing_side_eV": -1.069, "before_relaxing": {"symbols": ["Br", "Bi", "Te"], "cell": [[4.0326, 0.0, 0.0], [-2.0163, 3.492334, 0.0], [0.0, 0.0, 17.483081]], "positions": [[0.0, 2.328223, 7.0], [0.0, 0.0, 8.591157], [2.0163, 1.164111, 10.483081]]}, "relaxed": {"symbols": ["Br", "Bi", "Te"], "cell": [[4.280194, 0.0, 0.0], [-2.140097, 3.706757, 0.0], [0.0, 0.0, 17.579722]], "positions": [[-0.0, 2.471171, 7.0], [-0.0, 0.0, 8.828595], [2.140097, 1.235586, 10.579722]]}}, "alignment": "type II, with electrons in BiBrTe and holes in MoTeSe, 1.13 eV apart", "barriers_from_first_into_second_eV": {"electron": -0.46, "hole": 0.093}, "stack": {"principal_strains": [[-0.0032, -0.0032], [0.0033, 0.0033]], "spacing_A": 3.54, "rigid_binding_meV_per_A2": 14.31, "rise_of_second_sheet_by_the_dipole_eV": -0.052, "before_relaxing": {"symbols": ["Se", "Mo", "Te", "Se", "Mo", "Te", "Se", "Mo", "Te", "Se", "Mo", "Te", "Se", "Mo", "Te", "Se", "Mo", "Te", "Se", "Mo", "Te", "Se", "Mo", "Te", "Se", "Mo", "Te", "Se", "Mo", "Te", "Se", "Mo", "Te", "Se", "Mo", "Te", "Se", "Mo", "Te", "Se", "Mo", "Te", "Se", "Mo", "Te", "Se", "Mo", "Te", "Se", "Mo", "Te", "Se", "Mo", "Te", "Se", "Mo", "Te", "Br", "Bi", "Te", "Br", "Bi", "Te", "Br", "Bi", "Te", "Br", "Bi", "Te", "Br", "Bi", "Te", "Br", "Bi", "Te", "Br", "Bi", "Te", "Br", "Bi", "Te", "Br", "Bi", "Te", "Br", "Bi", "Te", "Br", "Bi", "Te", "Br", "Bi", "Te"], "cell": [[14.875332, 0.0, 0.0], [7.437666, 12.882417, 0.0], [0.0, 0.0, 24.467198]], "positions": [[13.309507, 3.616117, 10.458476], [15.266788, 3.39011, 8.852005], [13.309507, 3.616117, 7.0], [10.177858, 2.260073, 10.458476], [12.135139, 2.034066, 8.852005], [10.177858, 2.260073, 7.0], [7.046209, 0.904029, 10.458476], [9.003491, 0.678022, 8.852005], [7.046209, 0.904029, 7.0], [16.832612, 8.362271, 10.458476], [18.789893, 8.136263, 8.852005], [16.832612, 8.362271, 7.0], [13.700963, 7.006227, 10.458476], [15.658244, 6.78022, 8.852005], [13.700963, 7.006227, 7.0], [10.569314, 5.650183, 10.458476], [12.526596, 5.424176, 8.852005], [10.569314, 5.650183, 7.0], [7.437665, 4.294139, 10.458476], [9.394947, 4.068132, 8.852005], [7.437665, 4.294139, 7.0], [4.306017, 2.938095, 10.458476], [6.263298, 2.712088, 8.852005], [4.306017, 2.938095, 7.0], [1.174368, 1.582051, 10.458476], [3.131649, 1.356044, 8.852005], [1.174368, 1.582051, 7.0], [12.918051, 0.226007, 10.458476], [0.0, 0.0, 8.852005], [12.918051, 0.226007, 7.0], [17.224068, 11.752381, 10.458476], [19.181349, 11.526373, 8.852005], [17.224068, 11.752381, 7.0], [14.092419, 10.396337, 10.458476], [16.049701, 10.170329, 8.852005], [14.092419, 10.396337, 7.0], [10.96077, 9.040293, 10.458476], [12.918052, 8.814285, 8.852005], [10.96077, 9.040293, 7.0], [7.829122, 7.684249, 10.458476], [9.786403, 7.458241, 8.852005], [7.829122, 7.684249, 7.0], [4.697473, 6.328205, 10.458476], [6.654754, 6.102198, 8.852005], [4.697473, 6.328205, 7.0], [16.441156, 4.972161, 10.458476], [3.523105, 4.746154, 8.852005], [16.441156, 4.972161, 7.0], [11.352226, 12.430403, 10.458476], [13.309508, 12.204395, 8.852005], [11.352226, 12.430403, 7.0], [8.220578, 11.074359, 10.458476], [10.177859, 10.848351, 8.852005], [8.220578, 11.074359, 7.0], [19.964261, 9.718315, 10.458476], [7.04621, 9.492307, 8.852005], [19.964261, 9.718315, 7.0], [5.268444, 8.758278, 17.467198], [18.904165, 10.905348, 15.638603], [17.664554, 8.758278, 13.887476], [12.70611, 8.758278, 17.467198], [11.466499, 10.905348, 15.638603], [10.226888, 8.758278, 13.887476], [16.424943, 6.611209, 17.467198], [15.185332, 8.758278, 15.638603], [13.945721, 6.611208, 13.887476], [8.987277, 6.611209, 17.467198], [7.747666, 8.758278, 15.638603], [6.508055, 6.611208, 13.887476], [12.70611, 4.464139, 17.467198], [11.466499, 6.611209, 15.638603], [10.226888, 4.464139, 13.887476], [1.549611, 2.31707, 17.467198], [15.185332, 4.464139, 15.638603], [13.945721, 2.317069, 13.887476], [5.268444, 4.464139, 17.467198], [4.028833, 6.611209, 15.638603], [2.789222, 4.464139, 13.887476], [8.987277, 2.31707, 17.467198], [7.747666, 4.464139, 15.638603], [6.508055, 2.317069, 13.887476], [12.70611, 0.17, 17.467198], [11.466499, 2.31707, 15.638603], [10.226888, 0.17, 13.887476], [5.268444, 0.17, 17.467198], [4.028833, 2.31707, 15.638603], [2.789222, 0.17, 13.887476], [16.424943, 10.905348, 17.467198], [7.747666, 0.17, 15.638603], [13.945721, 10.905347, 13.887476], [8.987277, 10.905348, 17.467198], [0.31, 0.17, 15.638603], [6.508055, 10.905347, 13.887476]]}, "relaxed": {"symbols": ["Se", "Mo", "Te", "Se", "Mo", "Te", "Se", "Mo", "Te", "Se", "Mo", "Te", "Se", "Mo", "Te", "Se", "Mo", "Te", "Se", "Mo", "Te", "Se", "Mo", "Te", "Se", "Mo", "Te", "Se", "Mo", "Te", "Se", "Mo", "Te", "Se", "Mo", "Te", "Se", "Mo", "Te", "Se", "Mo", "Te", "Se", "Mo", "Te", "Se", "Mo", "Te", "Se", "Mo", "Te", "Se", "Mo", "Te", "Se", "Mo", "Te", "Br", "Bi", "Te", "Br", "Bi", "Te", "Br", "Bi", "Te", "Br", "Bi", "Te", "Br", "Bi", "Te", "Br", "Bi", "Te", "Br", "Bi", "Te", "Br", "Bi", "Te", "Br", "Bi", "Te", "Br", "Bi", "Te", "Br", "Bi", "Te", "Br", "Bi", "Te"], "cell": [[14.875332, 0.0, 0.0], [7.437666, 12.882417, 0.0], [0.0, 0.0, 24.637051]], "positions": [[13.348222, 3.654576, 10.495455], [15.307314, 3.400654, 8.895191], [13.353608, 3.6092, 7.035172], [10.221557, 2.2689, 10.520539], [12.1803, 2.046279, 8.912222], [10.225816, 2.275309, 7.05905], [7.093514, 0.885573, 10.505645], [9.051805, 0.682672, 8.900614], [7.100399, 0.930417, 7.04454], [16.847443, 8.364731, 10.456004], [18.826604, 8.141509, 8.888584], [16.893059, 8.365623, 6.998322], [13.743276, 7.035754, 10.433373], [15.695302, 6.788659, 8.839481], [13.742451, 7.003536, 6.976368], [10.633284, 5.683076, 10.488528], [12.570331, 5.441097, 8.857898], [10.597241, 5.654875, 7.02791], [7.488444, 4.305178, 10.534557], [9.442633, 4.083538, 8.912108], [7.478488, 4.305239, 7.071769], [4.346604, 2.944923, 10.527421], [6.311315, 2.717616, 8.922156], [4.357354, 2.942712, 7.065383], [1.219865, 1.600414, 10.521277], [3.179613, 1.360413, 8.911348], [1.220354, 1.581118, 7.059802], [12.956443, 0.232938, 10.5264], [0.04599, 0.008085, 8.921021], [12.967428, 0.23588, 7.064789], [17.250715, 11.732976, 10.489276], [19.224033, 11.531506, 8.906582], [17.285537, 11.775891, 7.029537], [14.140475, 10.381491, 10.438541], [16.093229, 10.172654, 8.843402], [14.142814, 10.419394, 6.981051], [11.039794, 9.051106, 10.458711], [12.965704, 8.824861, 8.818938], [10.984699, 9.055732, 6.999438], [7.892694, 7.699287, 10.515536], [9.835369, 7.475321, 8.877327], [7.856524, 7.693374, 7.0541], [4.723603, 6.341761, 10.517897], [6.697289, 6.113144, 8.922494], [4.747796, 6.326336, 7.056336], [16.461421, 5.004271, 10.48542], [3.561276, 4.7528, 8.907006], [16.495564, 4.958256, 7.026267], [11.419722, 12.421181, 10.492204], [13.361516, 12.20674, 8.865902], [11.392838, 12.450569, 7.031255], [8.286612, 11.078101, 10.51523], [10.229624, 10.857221, 8.879023], [8.252635, 11.087632, 7.053845], [19.995665, 9.715861, 10.513317], [7.090369, 9.502173, 8.912972], [20.013155, 9.729236, 7.052042], [5.182175, 8.749485, 17.599591], [18.840619, 10.902374, 15.785306], [17.608225, 8.75518, 14.049131], [12.631282, 8.741589, 17.590761], [11.381612, 10.894021, 15.787222], [10.139201, 8.735811, 14.043509], [16.355325, 6.596924, 17.594776], [15.119487, 8.747909, 15.793742], [13.881855, 6.585624, 14.059932], [8.909577, 6.599751, 17.593273], [7.667776, 8.742815, 15.779824], [6.438028, 6.594658, 14.024603], [12.647006, 4.455397, 17.596392], [11.388232, 6.587128, 15.787891], [10.152501, 4.43951, 14.031651], [1.488543, 2.288484, 17.60042], [15.124506, 4.439813, 15.787661], [13.882283, 2.295525, 14.029809], [5.196668, 4.444043, 17.594789], [3.968699, 6.596937, 15.782751], [2.732391, 4.446879, 14.034176], [8.923597, 2.315687, 17.595827], [7.673342, 4.447769, 15.774819], [6.43297, 2.309376, 14.024619], [12.638122, 0.165658, 17.603756], [11.398329, 2.301526, 15.780497], [10.158601, 0.16819, 14.032853], [5.198142, 0.145752, 17.59438], [3.958192, 2.302492, 15.777504], [2.707924, 0.156853, 14.029892], [16.349753, 10.90241, 17.595385], [7.675331, 0.168831, 15.783893], [13.866461, 10.903531, 14.05643], [8.905766, 10.880611, 17.598688], [0.236807, 0.155533, 15.780839], [6.435173, 10.896355, 14.026103]]}}, "notes_on_the_results": {"warnings": ["One barrier is too near zero for this method to settle the type of alignment."]}, "run_times": ["HSE06 bands of a free sheet in our DFT code, on 12×12 k-points (3 atoms): 24 s on 16 vCPUs (Intel Xeon).", "HSE06 bands of a free sheet with spin–orbit coupling in our DFT code, on 12×12 k-points (3 atoms): 322 s on 16 vCPUs (AMD EPYC).", "r²SCAN bands of a free sheet with spin–orbit coupling in our DFT code, on 24×24 k-points (3 atoms): 55 s on 16 vCPUs (Intel Xeon).", "relaxation in r²SCAN+rVV10, in our DFT code (93 atoms): 96 s on 16 vCPUs (AMD EPYC).", "single point in r²SCAN+rVV10, in our DFT code, 3 runs (36 to 93 atoms): 35 to 113 s each on 16 vCPUs (AMD EPYC, Intel Xeon)."]}